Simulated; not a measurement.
{"formula": "KY(SO4)2", "space_group": "P-3", "property": "electric field gradients and quadrupole couplings", "method": {"name": "r²SCAN", "program": "dft", "known_error": "In our tests on 74 crystals, 83 quadrupole couplings of various elements lay typically 10% from the measured ones, and within 25% four times in five, though small ones can be far off."}, "notes": ["The gradients are for atoms at rest. Vzz is the tensor's principal value of largest size. A coupling is the size of eQVzz/h, for the isotope's tabulated quadrupole moment Q (Stone, IAEA, INDC(NDS)-0833, 2021). A site's number counts its element's sites in the structure's order.", "The remaining notes are on the crystal's structure and ground state.", "The gap in r²SCAN is typically 20 to 30% too narrow, by our tests."], "caution": "The crystal's structure or ground state is in some doubt; see the notes after the results.", "values": {"sites": {"K": {"Vzz_1e21_V_per_m2": 0.98, "asymmetry": 0.0, "Vzz_axis": "along c", "isotope": "39K", "quadrupole_coupling_size_MHz": 1.43, "highest_NQR_line_MHz": 0.713}, "Y": {"Vzz_1e21_V_per_m2": -4.1, "asymmetry": 0.0}, "S": {"Vzz_1e21_V_per_m2": -3.39, "asymmetry": 0.0, "isotope": "33S", "quadrupole_coupling_size_MHz": 5.69, "highest_NQR_line_MHz": 2.84}, "O1": {"Vzz_1e21_V_per_m2": 12.6, "asymmetry": 0.0, "isotope": "17O", "quadrupole_coupling_size_MHz": 7.83, "highest_NQR_line_MHz": 2.35}, "O2": {"Vzz_1e21_V_per_m2": 13.8, "asymmetry": 0.01, "isotope": "17O", "quadrupole_coupling_size_MHz": 8.52, "highest_NQR_line_MHz": 2.56}}}, "structure": {"cell": {"a": 5.205, "c": 7.959}, "sites": [["K", "1a", 0, 0, 0], ["Y", "1b", 0, 0, 0.5], ["S", "2d", "1/3", "2/3", 0.2576], ["O", "2d", "1/3", "2/3", 0.0761], ["O", "6g", 0.1013, 0.3744, 0.3246]], "relaxed_in": "r²SCAN", "starting_structure": "a calculated one from the Alexandria database"}, "ground_state": {"method": "r²SCAN", "program": "dft", "energy_above_hull_meV_per_atom": 26, "magnetic_order": "none"}, "notes_on_the_results": {"notes": ["The remaining notes are on the crystal's structure and ground state.", "The crystal lies 26 meV per atom above another structure of this formula, one built by analogy with a form of KNdS₂O₈, in space group P-1."]}, "run_times": {"this_property": ["r²SCAN single point with electric field gradients (12 atoms, 192 k-points): 9 s on 4 vCPUs (Intel Xeon)."]}}